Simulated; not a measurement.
{"formula": "Ba2MgAg2", "space_group": "C2/m", "property": "electric field gradients and quadrupole couplings", "method": {"name": "r²SCAN", "program": "dft", "known_error": "In our tests on 74 crystals, 83 quadrupole couplings of various elements lay typically 10% from the measured ones, and within 25% four times in five, though small ones can be far off."}, "notes": ["The gradients are for atoms at rest. Vzz is the tensor's principal value of largest size. A coupling is the size of eQVzz/h, for the isotope's tabulated quadrupole moment Q (Stone, IAEA, INDC(NDS)-0833, 2021). A site's number counts its element's sites in the structure's order."], "caution": "Some of these results are doubtful; see the notes after them.", "values": {"sites": {"Ba1": {"Vzz_1e21_V_per_m2": 6.33, "asymmetry": 0.44, "isotope": "137Ba", "quadrupole_coupling_size_MHz": 36.1, "highest_NQR_line_MHz": 18.6}, "Ba2": {"Vzz_1e21_V_per_m2": 4.9, "asymmetry": 0.16, "isotope": "137Ba", "quadrupole_coupling_size_MHz": 28.0, "highest_NQR_line_MHz": 14.0}, "Mg": {"Vzz_1e21_V_per_m2": 0.39, "asymmetry": 0.93, "Vzz_axis": "towards a neighbouring Ag", "isotope": "25Mg", "quadrupole_coupling_size_MHz": 1.9, "highest_NQR_line_MHz": 0.507}, "Ag1": {"Vzz_1e21_V_per_m2": -7.57, "asymmetry": 0.98}, "Ag2": {"Vzz_1e21_V_per_m2": 7.76, "asymmetry": 0.84}}}, "structure": {"cell": {"a": 13.477, "b": 4.731, "c": 12.116, "beta": 119.74}, "sites": [["Ba", "4i", 0.0037, 0, 0.1736], ["Ba", "4i", 0.1849, 0, 0.6181], ["Mg", "4i", 0.2707, 0, 0.1131], ["Ag", "4i", 0.3706, 0, 0.9433], ["Ag", "4i", 0.5011, 0, 0.6196]], "relaxed_in": "r²SCAN", "starting_structure": "a calculated one from the Alexandria database"}, "ground_state": {"method": "r²SCAN", "program": "dft", "energy_above_hull_meV_per_atom": 18, "magnetic_order": "none"}, "notes_on_the_results": {"notes": ["At Ba1, Ba2, Ag1 and Ag2, a coarser mesh of k-points may change the gradient by up to a quarter, or by 0.04 × 10²¹ V/m² where it is small.", "Where the asymmetry is near 1, Vzz's sign and axis say little."]}, "run_times": {"this_property": ["r²SCAN single point with electric field gradients, 2 runs (10 atoms): 29 s (675 k-points) and 44 s (1,260 k-points) on 16 vCPUs (AMD EPYC)."]}}